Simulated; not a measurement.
{"formula": "Gd3(SeO3)4F", "space_group": "P6_3mc", "property": "Bader charges", "method": {"name": "r²SCAN, with Bader's analysis of the density", "program": "our DFT code", "known_error": "In our tests on over 100 crystals, our DFT code's and VASP's mean charges of an element differed by 0.01 e in the median, and by about 0.3 e at most, in perchlorates, where our DFT code's match a calculation with all the electrons."}, "notes": ["Sites are numbered by element in the order of the structure's list, and are given only where an element's atoms differ by 0.05 e or more.", "A Bader charge is not an oxidation state: in a salt it's usually smaller, and in an alloy it also counts how the atoms share the space.", "Our own script averages the atoms' charges, and gives any maximum of the density on a bond between two like atoms of a non-metal or metalloid to those atoms.", "The remaining notes are on the crystal's structure and ground state.", "The gap in r²SCAN is typically 20 to 30% too narrow, by our tests.", "r²SCAN can choose the wrong magnetic order, or give one to a crystal that really has none."], "caution": "The crystal's structure or ground state is in some doubt; see the notes after the results.", "structure": {"cell": {"a": 10.463, "c": 6.916}, "sites": [["Gd", "6c", 0.4624, 0.5376, 0], ["Se", "2b", "1/3", "2/3", 0.4334], ["Se", "6c", 0.1556, 0.8444, 0.769], ["O", "6c", 0.1831, 0.8169, 0.004], ["O", "6c", 0.4177, 0.5823, 0.3224], ["O", "12d", 0.0821, 0.4156, 0.697], ["F", "2b", "1/3", "2/3", 0.9517]], "relaxed_in": "r²SCAN", "starting_structure": "a calculated one from the Materials Project"}, "values": {"mean_charges_e": {"Gd": 2.3, "Se": 2.08, "O": -1.2, "F": -0.81}, "charges_of_unlike_sites_e": {"Se1": 2.13, "Se2": 2.07}, "mean_basin_volumes_Å3": {"Gd": 13.8, "Se": 18.2, "O": 14.8, "F": 12.7}}, "ground_state": {"method": "r²SCAN", "program": "our DFT code", "energy_above_hull_meV_per_atom": 0, "magnetic_order": "ferromagnetic", "kind_of_order_is_decided_in_this_method": false}, "notes_on_the_results": {"notes": ["The basins leave out 7% of the cell, where the density is under 0.001 electrons per bohr³.", "The remaining notes are on the crystal's structure and ground state.", "The magnetic order is undecided, since the lowest states are too close to rank with confidence."]}, "run_times": {"this_property": ["Our DFT code, r²SCAN single point with Bader charges (40 atoms, 96 k-points, spin-polarised): 2.5 min on 16 vCPUs (AMD EPYC)."]}}